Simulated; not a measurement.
{"formula": "BeSiN2", "space_group": "Pna2_1", "property": "core-level binding energy in X-ray photoemission", "of": {"line": "Si 2p3/2"}, "method": {"name": "HSE06 without the valence electrons' spin–orbit coupling, with a core electron taken out of one atom in a supercell of 64 atoms, and the valence electrons relaxed (ΔSCF)", "program": "dft", "known_error": "In our tests without moments, this calculation in HSE06 missed 25 measured lines of B to Ti by 0.45 eV on average, mostly on the low side."}, "notes": ["The hole leaves the supercell charged. The DFT code adds 0.60 eV for its periodic images, with the electrons' permittivity of 4.2 to 4.4 that it gives in r²SCAN.", "Counted from the valence band's top, an energy tells as much of that top as of the atom's charge, and a spectrum that is counted from the Fermi level would lie higher.", "The energies are the calculation's own, with no measured line to set their scale. In the supercell, the DFT code's search for a lower state of the electrons was off. Satellites, vibrations and surfaces are left out.", "The remaining notes are on the crystal's structure and ground state.", "The gap in r²SCAN is typically 20 to 30% too narrow, by our tests."], "structure": {"cell": {"a": 4.971, "b": 5.741, "c": 4.673}, "sites": [["Be", "4a", 0.083, 0.1252, 0], ["Si", "4a", 0.0851, 0.625, -0.0003], ["N", "4a", 0.0847, 0.1281, 0.3795], ["N", "4a", 0.079, 0.6221, 0.374]], "relaxed_in": "r²SCAN", "starting_structure": "a measured one from the Crystallography Open Database"}, "values": {"binding_energy_from_the_valence_band_top_eV": 98.48, "counted_from": "the valence band's top"}, "ground_state": {"method": "r²SCAN", "program": "dft", "energy_above_hull_meV_per_atom": 0, "magnetic_order": "none"}, "notes_on_the_results": {"notes": ["The same calculation in plain r²SCAN gives 100.78 eV. Part of that difference is the core's own, and alike in all of the element's crystals."]}, "run_times": {"this_property": ["HSE06 single point (16 atoms, 32 k-points): 13 s on 16 vCPUs (AMD EPYC).", "r²SCAN DFPT permittivity and Born charges with their ground state (16 atoms, 72 k-points, 288-point k-mesh for the field's response in a reduced basis): 30 s on 16 vCPUs (AMD EPYC).", "pydefect, image-charge correction: 2 s on 4 vCPUs (AMD EPYC).", "HSE06 ΔSCF core-level binding energy from a ground state and a spin-polarised core-hole run (64 atoms, 2×2×2 k-mesh): 8.3 min on 16 vCPUs (AMD EPYC).", "r²SCAN single point (16 atoms, 32 k-points): 2 s on 4 vCPUs (AMD EPYC).", "r²SCAN ΔSCF core-level binding energy from a ground state and a spin-polarised core-hole run (64 atoms, 2×2×2 k-mesh): 31 s on 16 vCPUs (AMD EPYC).", "Together these used 2.6 vCPU-hours."]}}